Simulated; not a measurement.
{"formula": "BaSrMgTaO6", "space_group": "F-43m", "property": "optical response and colour of a metal", "method": {"name": "r²SCAN", "program": "dft", "known_error": "In our tests on 21 metals, its reflectance near 633 nm missed the measured one by 4 percentage points in the median, but by 19 to 28 in copper, TiN and AuAl₂, and in an earlier test by 38 in VN."}, "notes": ["The spectrum is that of independent particles, without local fields or spin–orbit coupling. The free electrons' damping isn't calculated, but taken as 0.1 eV. The transitions between bands are smeared by 0.1 eV, and their lifetimes, which would smooth peaks and dips, are left out.", "A reflectance is a flat surface's at normal incidence, and the colour is that of its mirror reflection in daylight. They and ε are means over polarisations. The film is free-standing and has that mean ε, and the sunlight is AM1.5G. The sphere is far smaller than the wavelength, and a value for a range is a mean over photon energy.", "These are the figures of the magnetic order that is given, and can change much with that order. The plasma energy and colour can be far off if the moments are false.", "The lowest plasmon is taken as the first energy at which ε₁ rises through zero with an ε₂ under 2, or under 5 if that zero is sharp. The strongest peak of energy loss can lie far higher.", "The remaining notes are on the crystal's structure and ground state.", "r²SCAN can give a metal moments that are too large, or that the real one lacks, and can choose the wrong order."], "caution": "The crystal's structure or ground state is in some doubt; see the notes after the results.", "structure": {"cell": {"a": 8.107}, "sites": [["Ba", "4a", 0, 0, 0], ["Sr", "4b", 0.5, 0.5, 0.5], ["Mg", "4c", 0.25, 0.25, 0.25], ["Ta", "4d", 0.75, 0.75, 0.75], ["O", "24g", 0.5056, 0.25, 0.25]], "relaxed_in": "r²SCAN", "starting_structure": "a calculated one from the Alexandria database"}, "values": {"unscreened_plasma_energy_of_free_electrons_eV": 1.8, "lowest_plasmon_eV": 1.25, "interband_onset_eV": null, "width_of_clear_window_above_plasmon_eV": 3.99, "reflectance_percent": {"450 nm": 9, "550 nm": 6, "633 nm": 4, "650 nm": 4}, "permittivity_at_633_nm": {"ε1": 2.3, "ε2": 0.19}, "interband_ε2": {"0.5 eV": 7.3, "0.75 eV": 3.4, "1 eV": 0.92, "1.25 eV": 0.59, "1.5 eV": 0.37, "2 eV": 0.13, "3 eV": 0.16, "5 eV": 0.2}, "colour_CIELAB": {"L*": 30, "a*": -3, "b*": -10, "C*": 10}, "sunlight_absorbed_by_an_opaque_piece_percent": 81, "daylight_through_a_10_nm_film_percent": 98, "absorption_of_a_small_sphere_in_water_um2_per_um3": {"400 to 700 nm": 0.82, "700 to 1350 nm": 13}, "mean_interband_ε2_from_800_to_2500_nm": 2.0}, "ground_state": {"method": "r²SCAN", "program": "dft", "energy_above_hull_meV_per_atom": 89, "magnetic_order": "ferromagnetic"}, "notes_on_the_results": {"notes": ["With the transitions between bands, the lowest plasmon lies at 1.25 eV, where the mean ε₁ rises through zero and ε₂, with the free electrons' part, is 0.74.", "Up to 8 eV, the mean ε₂ of the transitions between bands has local peaks of 0.17 at 3.0 eV and 5.7 at 5.8 eV. It is already over 1 at 0.3 eV, the lowest energy that is looked at, so no onset is given. But it falls under 1 higher up. Counting only energies below 5 eV, it stays there longest from 0.99 eV, and that stretch ends at 5.25 eV. It stays under 1 from the plasmon up to 5.25 eV, which is a clear window of 3.99 eV.", "Between 0.5 and 5 eV, a small sphere of it in water absorbs with its most prominent peak at 0.95 eV, where its cross-section for each volume is 60 μm² per μm³ and ε is −3.1 + 1.6i. The sphere's plasmon needs ε₁ near −3.5 and a small ε₂.", "The remaining notes are on the crystal's structure and ground state.", "The crystal's carriers and moments are those of holes in its anions' p bands. A functional without exact exchange spreads such holes too far, and so can a hybrid on the same symmetric structure. A real crystal would probably trap them, on single anions or in bonds between two, and not be a magnetic metal."]}, "run_times": {"this_property": ["r²SCAN single point with independent-particle optics (10 atoms, 9×9×9 k-mesh, 98 bands, k·p interpolation between the k-points, spin-polarised): 77 s on 4 vCPUs (AMD EPYC)."]}}